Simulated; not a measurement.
{"material": "amorphous SiO₂/largely crystalline HfO₂ with an oxide layer of 75% Mo and 25% Tc", "family": "dipole layers between amorphous silica and largely crystalline hafnia", "design": {"dopant": "Tc", "codopant": "Mo", "share": 75}, "added_cations_1e14_per_cm2": {"Mo": 5.44, "Tc": 1.81}, "method": "Learned potentials made this structure. NEP89 quenched the two films, and PET-MAD relaxed them, and then, with every mass set to 25 u, melted the middle of the stack at 5000 K, held it at 3200 K for 4.5 ps, cooled it to 1400 K in 9 ps and then to 100 K, and relaxed it. r²SCAN at 500 eV (PAW, Γ point, dipole correction) then relaxed it for up to 12 steps, towards 0.12 eV/Å. Atoms tagged 0 stayed where the potentials put them, and those tagged 2 moved as one body. The undoped stacks' and crystalline oxides' values were calculated beforehand in the DFT code, with the same PAW files. A threshold shift is the vacuum step of a blank, which is the same stack with a layer of HfO₂, less this stack's. In trials with Tc alone, no chain of bonds joined the silica to the hafnia in 8 of 11 cells. The shift of such a cell is that of two separate faces with the oxide between them, and not of a bonded gate stack.", "check_against_measurements": "This method missed its check: for six elements, differences between mean shifts were 0.32 V off, where 0.25 was allowed and predicting no change gives 0.44. That supports a large change's direction, and not its size. The other quantities are unchecked. No measured shift was compared for Mo. No measured shift was compared for Tc.", "limits": "There is no silicon channel, gate metal or fixed charge, and the layer was put at the interface by hand. The potentials have no explicit long-range electrostatics. PET-MAD's energies favour large dipoles more than r²SCAN's do, so it probably exaggerates differences between layers. The slab's free faces can set its gap. The melt's height is fixed by an assumed volume for each oxide, which the added thickness mostly repeats.", "note": "This is one small glass. Its step scatters from glass to glass by 0.6 to 1.2 V, depending on the layer, so only the mean of many is a prediction. A state's shares are as the DFT code divides it among the atoms, and another division would give other shares.", "zero_of_the_shifts": "The blank only adds HfO₂ to HfO₂, which should shift nothing, yet its vacuum step lies 0.26 ± 0.05 V from that of the stack with no layer, for an unknown cause. So the zero of these shifts is unsure by about that much, and those from the blank were mostly more negative than the measured ones.", "r2SCAN": {"vacuum_step_hafnia_less_silica_eV": -1.014, "slab_gap_eV": 1.469, "highest_filled_state_shares": {"Si": 0.0, "O": 0.95, "Hf": 0.04, "Mo": 0.01, "Tc": 0.0}, "lowest_empty_state_shares": {"Si": 0.0, "O": 0.48, "Hf": 0.03, "Mo": 0.0, "Tc": 0.48}, "threshold_shift_V": -0.514, "largest_force_left_eV_per_angstrom": 0.456, "dopants": {"Mo": {"effective_coordination_number": 3.95, "oxygen_bond_angstrom": 1.787, "share_of_its_oxygens_on_Si": 0.16, "share_of_its_oxygens_on_Hf": 0.52}, "Tc": {"effective_coordination_number": 4.07, "oxygen_bond_angstrom": 1.74, "share_of_its_oxygens_on_Si": 0.0, "share_of_its_oxygens_on_Hf": 0.56}}, "Si_O_Si_bridges": 46, "oxygens_on_one_Si": 4, "O_O_bonds": 0}, "structure_from_the_learned_potentials": {"cell_angstrom": [10.5, 10.5, 31.0], "elements": "Si O O O O O O O O O Si O Si O O Si Si Si O O O O Si O O O O O Si O O Si O O O Si Si O O O O O O O O Si O Si O O Si Si Si O Si Si Si Si O O Si O O Si O O O Si O O Si O O O Hf Hf Hf O O Hf Hf O O O O Hf O O O Hf O O Hf O O O Hf O O Hf Hf Hf O Hf O O O O Hf O Hf O O O Hf Hf O O O O Hf O Hf O Hf O O O O Hf O O O O O O O Hf O O O O Hf Hf O O O Mo O Mo O O O O O O Tc Mo O O O O O O O O O O Mo O Tc Mo O O O Mo O", "tags": "101111111000101100001001001001001111110001001000101111111000110011000111211211111111222211121212121221211221222221112122212122121222112111211222111111111111111111111111111111111", "positions_angstrom": [[6.723, 4.374, 11.566], [1.604, 3.578, 8.523], [8.894, 1.62, 9.627], [1.409, 2.739, 10.867], [7.318, 5.812, 11.955], [8.007, 9.628, 9.645], [7.222, 0.697, 11.539], [5.869, 4.586, 10.172], [5.376, 9.654, 10.514], [5.848, 6.997, 8.886], [1.526, 3.075, 6.99], [8.261, 9.441, 5.259], [8.419, 1.752, 11.191], [1.726, 1.472, 6.925], [6.878, 0.833, 20.543], [9.96, 6.588, 10.212], [8.939, 3.014, 5.905], [4.393, 4.19, 6.932], [9.164, 0.213, 7.382], [5.529, 4.785, 5.874], [3.528, 1.072, 10.199], [5.599, 0.946, 6.088], [9.341, 0.075, 5.764], [1.051, 8.164, 18.226], [7.541, 5.536, 7.443], [2.897, 3.779, 6.326], [3.565, 2.623, 12.385], [0.413, 10.182, 5.502], [8.28, 0.438, 8.702], [2.037, 7.236, 12.075], [4.138, 5.215, 8.165], [7.196, 8.347, 5.891], [10.392, 5.007, 10.094], [0.5, 7.096, 14.628], [0.44, 10.081, 10.245], [0.356, 0.13, 11.799], [1.308, 9.029, 9.333], [5.769, 3.896, 12.775], [1.435, 9.415, 7.742], [3.192, 10.084, 5.854], [8.231, 4.339, 5.202], [9.734, 1.274, 12.014], [5.116, 2.912, 7.628], [6.744, 0.899, 8.417], [8.52, 6.735, 9.5], [7.1, 5.345, 5.884], [7.702, 2.66, 6.929], [7.386, 6.855, 8.387], [2.847, 9.059, 9.867], [7.171, 6.848, 5.203], [1.239, 4.088, 9.99], [4.971, 5.773, 9.472], [2.637, 1.784, 11.38], [7.902, 3.264, 11.429], [4.082, 10.111, 9.66], [8.088, 7.159, 12.391], [6.947, 9.721, 10.898], [1.708, 10.411, 6.486], [7.702, 8.119, 7.42], [9.097, 1.572, 5.113], [4.222, 3.852, 13.196], [3.501, 5.261, 12.858], [4.488, 10.1, 8.083], [6.295, 1.896, 7.226], [0.582, 7.57, 9.534], [1.844, 0.635, 12.196], [5.653, 8.899, 5.909], [4.717, 10.113, 6.474], [10.487, 3.394, 6.416], [2.374, 5.076, 10.509], [3.028, 6.078, 11.565], [4.254, 6.599, 10.671], [4.743, 5.904, 25.886], [1.574, 5.796, 22.256], [7.509, 8.742, 18.368], [6.182, 9.407, 24.36], [2.429, 3.956, 21.705], [3.983, 3.744, 14.792], [4.055, 0.588, 20.233], [5.214, 2.448, 20.739], [2.375, 7.726, 21.788], [4.225, 4.39, 21.061], [2.675, 3.285, 17.205], [6.917, 1.802, 17.526], [2.301, 5.906, 25.835], [0.931, 2.406, 24.355], [9.994, 9.405, 25.886], [5.067, 0.656, 24.069], [0.519, 7.485, 20.729], [2.58, 0.556, 21.753], [6.259, 9.218, 22.124], [10.316, 7.656, 24.072], [2.992, 1.622, 18.582], [5.068, 7.654, 24.073], [6.92, 9.739, 16.504], [10.317, 4.156, 24.07], [7.775, 7.794, 21.707], [2.301, 2.406, 25.828], [7.677, 4.82, 15.528], [8.847, 4.154, 25.464], [6.184, 2.405, 24.365], [0.06, 2.194, 20.398], [9.994, 5.905, 25.886], [4.906, 9.048, 20.564], [6.6, 5.918, 22.185], [5.067, 4.154, 24.072], [2.343, 0.653, 23.873], [1.947, 2.952, 19.918], [0.932, 5.906, 24.36], [2.301, 9.409, 25.833], [3.595, 4.153, 25.461], [7.552, 2.408, 25.842], [7.595, 4.151, 23.879], [4.318, 0.774, 17.142], [5.375, 5.815, 20.284], [7.937, 4.252, 21.79], [7.595, 0.661, 23.88], [6.7, 4.125, 20.263], [7.594, 7.655, 23.878], [4.742, 9.404, 25.884], [3.595, 0.654, 25.458], [4.264, 7.105, 21.372], [6.181, 5.904, 24.362], [8.792, 8.499, 19.972], [3.596, 7.654, 25.462], [7.552, 9.409, 25.833], [3.626, 9.43, 22.179], [2.345, 4.157, 23.874], [1.104, 9.472, 22.053], [8.846, 7.655, 25.462], [9.995, 2.404, 25.884], [10.316, 0.655, 24.068], [9.043, 6.108, 21.546], [2.863, 8.564, 19.838], [4.742, 2.403, 25.887], [6.556, 7.51, 20.032], [4.198, 6.611, 18.809], [0.195, 9.3, 19.85], [7.552, 5.906, 25.835], [1.421, 0.54, 19.881], [8.707, 9.598, 22.309], [2.344, 7.655, 23.878], [0.932, 9.406, 24.358], [8.847, 0.655, 25.463], [4.548, 2.724, 18.948], [1.511, 5.376, 19.715], [7.323, 8.482, 11.857], [7.166, 6.422, 15.471], [2.669, 6.085, 16.752], [1.248, 8.136, 13.531], [9.609, 7.017, 11.758], [8.078, 7.234, 14.012], [9.504, 0.472, 20.517], [1.442, 0.838, 17.168], [5.483, 6.396, 15.156], [5.969, 1.371, 15.038], [6.0, 0.749, 16.593], [10.176, 0.973, 17.234], [9.53, 1.303, 15.713], [3.537, 8.735, 17.085], [7.469, 7.175, 17.131], [9.838, 4.132, 20.606], [5.867, 9.614, 18.864], [6.593, 2.463, 22.332], [0.044, 9.409, 12.83], [9.605, 6.088, 18.659], [1.123, 2.309, 22.217], [5.077, 4.63, 17.265], [8.047, 0.718, 21.839], [9.437, 9.946, 18.003], [10.389, 5.846, 20.094], [3.621, 4.546, 16.443], [3.696, 2.27, 22.11], [9.916, 2.316, 18.403], [2.473, 8.911, 14.377], [2.799, 7.609, 18.063], [8.997, 2.334, 21.934]]}, "structure_after_r2SCAN": {"cell_angstrom": [10.5, 10.5, 31.0], "elements": "Si O O O O O O O O O Si O Si O O Si Si Si O O O O Si O O O O O Si O O Si O O O Si Si O O O O O O O O Si O Si O O Si Si Si O Si Si Si Si O O Si O O Si O O O Si O O Si O O O Hf Hf Hf O O Hf Hf O O O O Hf O O O Hf O O Hf O O O Hf O O Hf Hf Hf O Hf O O O O Hf O Hf O O O Hf Hf O O O O Hf O Hf O Hf O O O O Hf O O O O O O O Hf O O O O Hf Hf O O O Mo O Mo O O O O O O Tc Mo O O O O O O O O O O Mo O Tc Mo O O O Mo O", "tags": "101111111000101100001001001001001111110001001000101111111000110011000111211211111111222211121212121221211221222221112122212122121222112111211222111111111111111111111111111111111", "positions_angstrom": [[6.859, 4.32, 11.419], [1.604, 3.578, 8.523], [8.954, 1.57, 9.629], [1.362, 2.619, 10.816], [7.36, 5.77, 11.892], [8.005, 9.614, 9.624], [7.232, 0.683, 11.511], [6.071, 4.548, 9.989], [5.387, 9.602, 10.518], [5.848, 6.997, 8.886], [1.526, 3.075, 6.99], [8.261, 9.441, 5.259], [8.486, 1.687, 11.194], [1.726, 1.472, 6.925], [8.207, -0.074, 20.532], [9.987, 6.524, 10.152], [8.939, 3.014, 5.905], [4.393, 4.19, 6.932], [9.164, 0.213, 7.382], [5.529, 4.785, 5.874], [3.47, 0.967, 10.143], [5.599, 0.946, 6.088], [9.341, 0.075, 5.764], [2.383, 7.393, 18.241], [7.541, 5.536, 7.443], [2.897, 3.779, 6.326], [3.574, 2.508, 12.273], [0.413, 10.182, 5.502], [8.28, 0.438, 8.702], [2.252, 7.156, 12.273], [4.138, 5.215, 8.165], [7.196, 8.347, 5.891], [10.368, 4.937, 10.029], [0.384, 6.848, 14.581], [0.469, 9.95, 10.268], [0.382, -0.021, 11.825], [1.34, 8.946, 9.31], [5.834, 3.745, 12.5], [1.435, 9.415, 7.742], [3.192, 10.084, 5.854], [8.231, 4.339, 5.202], [9.749, 1.112, 12.032], [5.116, 2.912, 7.628], [6.744, 0.899, 8.417], [8.538, 6.73, 9.478], [7.1, 5.345, 5.884], [7.702, 2.66, 6.929], [7.386, 6.855, 8.387], [2.887, 8.929, 9.83], [7.171, 6.848, 5.203], [1.217, 4.02, 10.009], [5.039, 5.71, 9.45], [2.595, 1.672, 11.328], [8.068, 3.237, 11.382], [4.088, 10.028, 9.65], [8.15, 7.109, 12.325], [6.964, 9.693, 10.889], [1.708, 10.411, 6.486], [7.702, 8.119, 7.42], [9.097, 1.572, 5.113], [4.361, 3.634, 13.091], [3.591, 5.058, 12.981], [4.488, 10.1, 8.083], [6.295, 1.896, 7.226], [0.633, 7.472, 9.47], [1.856, 0.531, 12.202], [5.653, 8.899, 5.909], [4.717, 10.113, 6.474], [10.487, 3.394, 6.416], [2.285, 4.99, 10.692], [3.104, 5.912, 11.702], [4.325, 6.351, 10.75], [6.092, 4.989, 25.884], [2.885, 4.87, 22.198], [8.81, 7.884, 18.327], [7.531, 8.492, 24.358], [3.792, 3.025, 21.733], [4.467, 3.231, 14.644], [5.39, -0.294, 20.214], [6.552, 1.537, 20.704], [3.714, 6.818, 21.788], [5.571, 3.492, 21.092], [3.794, 2.406, 17.229], [8.213, 1.071, 17.699], [3.65, 4.991, 25.833], [2.28, 1.491, 24.352], [11.343, 8.491, 25.884], [6.416, -0.258, 24.066], [1.837, 6.583, 20.711], [3.928, -0.358, 21.756], [7.631, 8.366, 22.125], [11.665, 6.741, 24.07], [4.282, 0.77, 18.582], [6.417, 6.74, 24.071], [8.294, 9.055, 16.541], [11.666, 3.242, 24.068], [9.105, 6.892, 21.695], [3.65, 1.491, 25.826], [8.484, 4.455, 14.941], [10.196, 3.239, 25.461], [7.534, 1.491, 24.363], [1.372, 1.28, 20.424], [11.343, 4.99, 25.884], [6.249, 8.154, 20.581], [7.931, 5.002, 22.174], [6.416, 3.24, 24.07], [3.692, -0.262, 23.871], [3.242, 2.096, 19.938], [2.282, 4.992, 24.358], [3.65, 8.494, 25.831], [4.944, 3.238, 25.458], [8.901, 1.494, 25.84], [8.944, 3.236, 23.877], [5.681, -0.027, 17.156], [6.693, 4.913, 20.28], [9.255, 3.336, 21.785], [8.944, -0.254, 23.877], [8.033, 3.219, 20.248], [8.943, 6.74, 23.876], [6.091, 8.49, 25.882], [4.944, -0.261, 25.456], [5.602, 6.205, 21.379], [7.53, 4.99, 24.36], [10.093, 7.597, 19.952], [4.945, 6.739, 25.46], [8.901, 8.494, 25.831], [4.979, 8.524, 22.19], [3.694, 3.242, 23.872], [2.452, 8.561, 22.057], [10.196, 6.74, 25.46], [11.344, 1.489, 25.881], [11.665, -0.26, 24.066], [10.368, 5.209, 21.559], [4.212, 7.673, 19.868], [6.092, 1.488, 25.885], [7.862, 6.618, 20.042], [5.498, 5.707, 18.805], [1.477, 8.424, 19.858], [8.901, 4.992, 25.833], [2.743, -0.34, 19.918], [10.082, 8.674, 22.299], [3.694, 6.74, 23.876], [2.281, 8.491, 24.356], [10.197, -0.26, 25.461], [5.799, 1.923, 18.956], [2.775, 4.484, 19.587], [7.38, 8.45, 11.836], [7.821, 5.938, 15.352], [3.733, 5.245, 16.933], [1.226, 7.955, 13.636], [9.674, 6.951, 11.703], [8.187, 7.148, 13.944], [10.792, -0.422, 20.498], [2.808, -0.085, 17.186], [6.118, 5.711, 15.365], [7.372, 0.767, 15.133], [7.37, 0.064, 16.652], [11.543, 0.072, 17.224], [10.903, 0.476, 15.716], [4.885, 7.867, 17.088], [8.45, 6.404, 17.033], [11.148, 3.228, 20.586], [7.202, 8.737, 18.876], [7.922, 1.562, 22.318], [0.101, 9.244, 12.846], [10.849, 5.246, 18.718], [2.465, 1.392, 22.224], [6.207, 3.628, 17.009], [9.352, -0.213, 21.848], [10.761, 9.065, 17.998], [11.71, 4.94, 20.102], [4.626, 3.727, 16.438], [5.049, 1.353, 22.104], [11.283, 1.396, 18.412], [2.269, 8.726, 14.696], [4.113, 6.787, 18.098], [10.322, 1.401, 21.962]]}, "run_times": ["melt and quench of 2 cells with the learned potential PET-MAD, 64 runs (177 atoms): 2,484 to 8,202 s each on 4 vCPUs (AMD EPYC, Intel Xeon).", "r²SCAN relaxation, 128 runs (177 atoms): 149 to 1,150 s each on 16 vCPUs (AMD EPYC, Intel Xeon).", "HSE06 single point, 4 runs (177 atoms): 838 to 1,922 s each on 16 vCPUs (AMD EPYC, Intel Xeon)."]}